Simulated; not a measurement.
{"formula": "Sc6Fe2Pd", "space_group": "Immm", "property": "altermagnetism and spin splitting", "method": {"name": "r²SCAN", "program": "dft", "known_error": "Its classing of a given order agreed with a second analysis for all 137 antiferromagnets in our tests, so it is as sure as the calculated order and structure."}, "notes": ["These values belong to the calculated collinear order, which may well not be the real one, and another order would have others.", "The remaining notes are on the crystal's structure and ground state.", "r²SCAN puts the magnetic metals Cr, Fe and Co too low in energy beside many of their compounds, so one that has been made can seem unstable, most of all where that element is among its competing phases.", "r²SCAN can give a metal moments that are too large, or that the real one lacks, and can choose the wrong order."], "structure": {"cell": {"a": 9.066, "b": 8.598, "c": 9.121}, "sites": [["Sc", "8l", 0, 0.3055, 0.251], ["Sc", "8m", 0.2012, 0, 0.1823], ["Sc", "8n", 0.2664, 0.3173, 0], ["Fe", "4g", 0, 0.1324, 0], ["Fe", "4i", 0, 0, 0.3842], ["Pd", "2b", 0, 0.5, 0.5], ["Pd", "2d", 0.5, 0, 0.5]], "relaxed_in": "r²SCAN", "starting_structure": "a calculated one from the Alexandria database"}, "values": {"is_altermagnet": false, "largest_spin_moment_within_a_sphere_μB": 2.12}, "ground_state": {"method": "r²SCAN", "program": "dft", "energy_above_hull_meV_per_atom": 84, "magnetic_order": "antiferromagnetic"}, "notes_on_the_results": {"notes": ["In the calculated order, spins are parallel out to 3.69 Å, and opposed in all of the Fe1–Fe2 pairs at 5.63 Å and in none at 5.73 Å. An element's sites are numbered as they come in the structure. The real crystal's pattern can be another.", "It isn't an altermagnet, since a translation takes one spin's atoms to the other's, which makes the two spins' bands the same at every k-point. None of the orders that were searched is one.", "The remaining notes are on the crystal's structure and ground state.", "Against the structure on which the magnetic orders were first compared, the lowest one's relaxation shifts atoms by up to 0.05 Å."]}}